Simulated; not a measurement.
{"formula": "YAl3N4", "space_group": "Cm", "property": "band gap's change with temperature", "method": {"name": "the non-adiabatic theory of Allen, Heine and Cardona, with r²SCAN's electrons and harmonic phonons from displaced atoms in a supercell, and a learned potential's thermal expansion", "program": "VASP 6.6.1, with our DFT code for the Born charges, the electronic permittivity and the expansion's effect on the gap; UPET 0.3.1 for the learned potentials; phonopy 4.13.0 to test the phonons; and our own scripts for the force constants, the longest polar waves, Fröhlich's estimate and the expansion", "known_error": "In our tests on tetrahedral group IV, III–V and II–VI semiconductors, 12 slopes near 300 K were typically 12% off measurement, mostly too gentle, and 15 zero-point shifts 40% off (most against the values in Miglio et al., arXiv:2011.12765), mostly too large in size, but other crystals may err far more: in LiH the method missed nearly all of the gap's measured fall from 0 to 300 K."}, "notes": ["Each shift, and each change of the cell, is from the static crystal, whose atoms are at rest. A band edge's shift is positive upward in energy. The edges' wave vectors are the ground state's, and a real or warm crystal may order its valleys otherwise. Excitons, spin–orbit coupling and the phonons' anharmonicity are left out.", "The thermal expansion is by the quasi-harmonic approximation to first order, in the learned potential PET-OMAD, on a structure that the potential relaxed and DFT didn't. Its strains are put on the cell that is given, and DFT gives their effect on the gap.", "Such potentials' expansions are typically 10 to 20% off measurement, and sometimes far more, and they often err on which axis expands more.", "The phonons were calculated in one supercell, of 64 atoms and with one wave vector for its electrons, and interpolated to a mesh of 24×24×16, with a correction for longer polar waves.", "A broadening of the levels by 20 meV leaves the polar phonons' part of the slope unsure by about 20%, and usually too steep.", "The interpolation has the atoms' dipoles but not their quadrupoles, which overstates the piezoelectric coupling to sound, and can steepen the gap's fall by a few hundredths of a meV/K.", "Fröhlich's binding, αħω, is what the field of the polar phonons alone would give a carrier at its band edge, and is only for comparison. Its mass is the square of the mean of √m over directions and over the edge's bands, a polar phonon's energy from the edge.", "A band edge's k is in the reciprocal vectors of the cell that is given.", "The gap at 300 K is the ground state's gap plus the shift, so it has that gap's error.", "The remaining notes are on the crystal's structure and ground state.", "The gap in r²SCAN is typically 20 to 30% too narrow, by our tests."], "structure": {"cell": {"a": 11.845, "b": 3.27, "c": 5.734, "beta": 118.32}, "sites": [["Y", "2a", 0, 0, 0], ["Al", "2a", 0.236, 0, 0.8851], ["Al", "2a", 0.4981, 0, 0.4855], ["Al", "2a", 0.7509, 0, 0.4139], ["N", "2a", 0.0531, 0, 0.6809], ["N", "2a", 0.3038, 0, 0.2897], ["N", "2a", 0.5733, 0, 0.2668], ["N", "2a", 0.7878, 0, 0.784]], "relaxed_in": "r²SCAN", "starting_structure": "an ordered model of a disordered alloy, made by putting other elements into a structure from the Materials Project or the Crystallography Open Database and relaxing it with the learned potential PET-OMat"}, "values": {"slope_at_300_K_meV_per_K": -0.75, "zero_point_shift_meV": -394, "shift_at_300_K_meV": -537, "change_from_0_to_300_K_meV": -143, "band_gap_at_300_K_in_r²SCAN_eV": 2.45, "by_vibrations_at_a_fixed_lattice": {"slope_at_300_K_meV_per_K": -0.7, "zero_point_shift_meV": -355, "shift_at_300_K_meV": -493}, "by_thermal_expansion": {"slope_at_300_K_meV_per_K": -0.05, "zero_point_shift_meV": -39, "shift_at_300_K_meV": -44}, "valence_edge_at_a_fixed_lattice": {"at": "the zone-boundary point k = (0.5, 0.5, −0.5)", "slope_at_300_K_meV_per_K": 0.43, "zero_point_shift_meV": 223, "shift_at_300_K_meV": 315}, "conduction_edge_at_a_fixed_lattice": {"at": "Γ", "slope_at_300_K_meV_per_K": -0.27, "zero_point_shift_meV": -132, "shift_at_300_K_meV": -179}, "frohlich_coupling": {"hole": 2.6, "electron": 0.67}, "frohlich_binding_meV": {"hole": 240, "electron": 62}, "frohlich_mass_m_e": {"hole": 4.3, "electron": 0.29}, "mean_electronic_permittivity": 5.0, "mean_static_permittivity": 10.2, "mean_polar_phonon_meV": 94, "mean_phonon_meV": 56, "rms_displacement_along_one_axis_pm": {"N": {"0 K": 5.1, "300 K": 7.2}, "Al": {"0 K": 4.4, "300 K": 6.7}, "Y": {"0 K": 3.5, "300 K": 7.0}}, "volume_change_in_a_learned_potential_percent": {"0 K": 0.8, "300 K": 0.93}, "axes_change_at_300_K_in_a_learned_potential_percent": {"a": 0.32, "b": 0.53, "c": 0.14}}, "ground_state": {"method": "r²SCAN", "program": "our DFT code", "energy_above_hull_meV_per_atom": 276, "band_gap_eV": 2.99, "magnetic_order": "none"}, "notes_on_the_results": {"notes": ["A second learned potential, PET-MAD, gives its own expansion, likewise of a structure that it relaxed, which moves the gap by −38 meV at 0 K and −45 meV at 300 K, with a slope of −0.059 meV/K.", "Halving that mesh moves the shifts at 0 and 300 K by 7 and 15 meV, and the slope by 0.07 meV/K.", "In VASP's runs for the vibrations, the gap between the wave vectors of the ground state's edges is 2.99 eV before any shift."]}, "run_times": {"this_property": ["Our DFT code, r²SCAN single point, 8 runs (8 atoms): from 5 s (96 k-points) to 14 s (384 k-points) on 4 vCPUs (AMD EPYC), summing to 83 s.", "Our DFT code, r²SCAN DFPT permittivity and Born charges with their ground state (8 atoms, 96 k-points, further k-points of its own for the field's response): 7 s on 16 vCPUs (AMD EPYC).", "The learned potential PET-OMAD, relaxation, and quasi-harmonic phonons in supercells (8-atom unit cell): 73 s on 4 vCPUs (AMD EPYC).", "Our DFT code, r²SCAN single point with band energies, 8 runs (8 atoms, 96 k-points): from 7 s (bands at 15 k-points) to 12 s (bands at 85 k-points) on 4 vCPUs (AMD EPYC), summing to 86 s.", "The learned potential PET-MAD, relaxation, and quasi-harmonic phonons in supercells (8-atom unit cell): 86 s on 4 vCPUs (AMD EPYC)."]}}